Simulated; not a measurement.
{"formula": "Rb2SOF4", "space_group": "Cmcm", "property": "band gap", "method": {"name": "HSE06, without phonons or spin–orbit coupling, but for the values that name the coupling", "program": "dft"}, "notes": ["HSE06's band edges were sought on its k-mesh, at points where the ground state's bands lie at or near their edges, and where its own levels pointed to a narrower gap. So a place that symmetry doesn't fix is usually taken from those bands, and is only rough.", "Coordinates of k are in the reciprocal axes of the conventional cell."], "values": {"band_gap_eV": 6.48, "gap_type": "indirect", "valence_top_at": "near k = (0.42, 0, 0)", "conduction_bottom_at": "near k = (0, 0, 0.2)", "least_direct_gap_eV": 6.56, "least_direct_gap_at": "near k = (0, 0, 0.2)", "band_gap_with_spin_orbit_eV": 6.48}, "structure": {"cell": {"a": 6.056, "b": 13.695, "c": 6.732}, "sites": [["Rb", "4c", 0, 0.0405, 0.25], ["Rb", "4c", 0, 0.7359, 0.25], ["S", "4c", 0, 0.376, 0.25], ["O", "4c", 0, 0.2706, 0.25], ["F", "16h", 0.2275, 0.3854, 0.051]], "relaxed_in": "r²SCAN", "starting_structure": "a calculated one, made by putting other elements into a structure from the Materials Project or the Crystallography Open Database and relaxing it with the learned potential PET-OMat"}, "ground_state": {"method": "r²SCAN", "program": "dft", "energy_above_hull_meV_per_atom": 10, "band_gap_eV": 5.32, "magnetic_order": "none"}, "notes_on_the_results": {"notes": ["Spin–orbit coupling doesn't change the gap in r²SCAN on this structure, and so is taken not to change HSE06's."], "on_the_method": {"known_error": "In our tests on 19 crystals other than halides to which it gave over 6 eV, HSE06 missed the measured gap, mostly an edge of absorption, by 0.65 eV on average, and was usually too narrow."}}, "run_times": {"this_property": ["HSE06 single point with band energies (16 atoms, 3×3×3 k-mesh, bands at 9 k-points): 9 s on 16 vCPUs (AMD EPYC).", "r²SCAN+SOC single point with band energies (16 atoms, 36 k-points, with a search for the band edges over many further k-points): 7 s on 16 vCPUs (AMD EPYC).", "Together these used 4.3 vCPU-minutes.", "Of these, the runs added for a study of the band edges with spin–orbit coupling (methods run: r²SCAN+SOC) used 1.9 vCPU-minutes.", "A calculation may also rest on runs that weren't added for it."]}}